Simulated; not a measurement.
{"title": "A matched pair for the selective deposition of Ru: Ru(EtCp)₂, with SiMe₂(C₂H₄CF₃)(NMe₂) as the inhibitor, on Ru(0001) and on SiO₂", "precursor": "Ru(EtCp)₂ [bis(ethylcyclopentadienyl)ruthenium]", "inhibitor": "SiMe₂(C₂H₄CF₃)(NMe₂) [(dimethylamino)dimethyl(3,3,3-trifluoropropyl)silane]", "series": ["Selective deposition: Ru(EtCp)₂ [bis(ethylcyclopentadienyl)ruthenium], after each inhibitor, on two surfaces. The first is bare Ru(0001), and the second is amorphous SiO₂ with 4.1 OH per nm²"], "method": "Plane-wave PAW DFT, on periodic slabs. Learned potentials quenched any glass and proposed the poses and paths, and r²SCAN+rVV10 refined the lowest, so it gives the structures, bond lengths and charges. The other functionals' energies are single points on those structures, with hybrids only where the slab has a gap. A lower pose or path may exist, and only a few sorts of first reaction were searched. On a layer those were up to three sorts at what is left of the surface, and one attack on the inhibitor.", "known_errors": "Such calculations failed our test of whether they predict a measured selectivity. A kinetic rule, which we fixed beforehand, turned their energies into a call of growth on one surface, on the other, or with no selectivity. It was right for 22 of 50 published cases (44%), where always saying “no selectivity” is right for 25. Of the 25 selective cases it got 6 and had 3 backwards, and it called 9 of the other 25 selective. Where all the functionals agreed it was right for 19 of 38. On 24 further cases it got 11, as does that same guess. This tests the slabs, the energies and that rule together, and says nothing of any one energy's accuracy. The simpler comparisons of rates that are given here weren't tested themselves, and neither they nor the methods' agreement should be read as a forecast of whether or where a film grows. Each surface is one small, ideal patch, which is taken to stay as it is. A rate is that of the most reactive site that was found, however scarce, so a face with few such sites can seem as reactive as one with many. Steps, grain boundaries, dirt, later reactions, the precursor's decomposition in the gas and the growth of nuclei are left out, so a ratio of first steps' rates isn't a film's selectivity. This method's transition states missed our check against measurements: r²SCAN+rVV10 put 18 of 19, mostly of small molecules on silicon and metals, lower against the gas than experiments do, and was off by 0.38 eV on average (76% of their mean size, or 3.7 decades in a rate at 250 °C), and rev-vdW-DF2 by 0.30 eV (59%). A second check judged r²SCAN+rVV10's mean errors by pass marks that we fixed beforehand. Its measurements are mostly of small molecules, and its desorptions mostly of weakly bound ones, near 200 K. The 55 free-energy barriers to desorption from metals were 22% off, mostly too high, which passes, but is no better than guessing one value for all (rev-vdW-DF2 was 30% off, mostly too low, and misses). Without Au and Ag r²SCAN+rVV10's error is 32%, which would miss. The 31 on bare oxides and graphite were 18% off, which passes (rev-vdW-DF2 was 29% off, and misses). The 20 prefactors of desorption were 1.5 decades off, mostly too high, which only just passes, but is no better than guessing one value for all. The 16 free-energy barriers to a first reaction on metals were 26% off, mostly too low, which misses (rev-vdW-DF2 was 26% off, mostly too low, and misses). The 14 free-energy barriers to a layer's decomposition on metals were 51% off, mostly too high, which misses, and is no better than guessing one value for all (rev-vdW-DF2 was 50% off, and misses). The worst was four times too high, in a perfect layer that left its fragments no free site, and 3 more layers gave no value. The 10 chances that a precursor reacts at a collision were 4.2 decades off, too high in 8, which misses, and is no better than guessing one value for all (rev-vdW-DF2 was 4.0 decades off, too high in 8, and misses). About half of those references are our estimates from the dose that saturates a face, whereas the calculation is for its best site. The 12 chances that H₂ or CH₄ reacts at a collision with a metal were 1.6 decades off, too high in 12, which passes (rev-vdW-DF2 was 1.0 decades off, too high in 10, and passes). The 43 full layers' densities were 27% off, which misses. On metals the outcome was right for 42 of 43 molecules that react on heating, and 18 of 27 that leave whole, which misses. Another 5 of its slowest cases hadn't ended. No rate was checked for a precursor of Mo, Ru or Hf, on a native oxide, or for any precursor on a layer. The SiO₂ slab isn't in its lowest form. The values here count from the slab as it was prepared, unless they say otherwise.", "definitions": "Energies are electronic ones, in eV, with no zero-point term. A binding energy, a top and a reaction energy count from the surface and the molecule apart, and are negative where they lie lower. A reaction's top is its highest saddle, or what stands in for one, and its products may lie higher still. Its barrier is that top above the whole molecule's bound state, as it's given. No barrier was searched between that state and the gas or a path's start, so the desorption barrier is taken as the binding's size. A reaction's values are those of the site where its path was followed, and its product may lie lower at another. A table of the fastest reaction's rates takes each method's own fastest at each temperature. But on a layer each reaction's way in from the gas was followed too, and gives the top where it's the harder step. A layer's loss counts from the intact layer, with any co-reactant apart. It's that of one of the better-held molecules, so a weaker one may go sooner, and the last ones later. A method that has no value for it is given r²SCAN+rVV10's in the fates. Those and the uptakes are a freshly dosed layer's, before any co-reactant. A star marks what is bound to the surface, and ·H a molecule or ligand that has taken up a hydrogen.", "rates": {"about": "Rates are by transition-state theory, from each named method's energies on r²SCAN+rVV10's structures, with a value for each temperature. The spread is the range of the methods' logarithms. rev-vdW-DF2 and optB88-vdW are close kin, so their agreement shows little. Gases are ideal, with their translation, rigid rotation, symmetry number and spin. Calculated vibrations are r²SCAN+rVV10's harmonic ones, of the whole molecule and of the surface's light atoms that it engages. A small imaginary one counts as real, and any under 50 cm⁻¹ is raised to that. Estimated vibrations come from a rule of ours, which turns a gas's rigid motions into soft vibrations and is fitted to calculated ones, so their prefactors are only typical ones. On 919 calculated states, most of them outside that fit, it misses the free energy's thermal part by 12% on average (about 13-fold in a rate at 280 °C), and by far more with bulky ligands, so it's shifted to match a like calculated state where there is one. For a bulky precursor that is bonded or reacting on an insulator's layer, that shift instead comes from fits of ours to how tightly its structure is held, made on about 4,000 calculated states. With each face left out in turn, they miss those states' thermal part by 5% on average (about threefold in a rate at 250 °C). They're less sure in the most crowded states, and at a top that is no saddle. On a conductor's layer the same fits are used, and are less sure, since they were made on insulators. They're corrected there by half of their mean miss on the clean face, for that precursor or else for others. Every site is taken to cover 0.2 nm², to match the calculated one, to ignore its neighbours and to trap each molecule that strikes it while it's empty. Desorption follows from that by detailed balance. “At once” marks a constant over kT/h, about 10¹³ s⁻¹, where this theory fails and no spread is given. A reaction's rate is how fast an unreacted site is converted for good, if that were its only reaction. A product can fall back until its by-product leaves, or until a further step uses it up, which is assumed to take a second. Only the time that a site spends unreacted is counted, so a rate can exceed that step's. A layer's group that leaves as a molecule counts as lost only once it's in the gas. An H atom that splits off an arriving molecule on a metal is assumed not to return. The rate includes the wait for a molecule, so it can't exceed the collisions, and methods that all reach that limit may still differ on the barrier. Tunnelling, other conformers and a weakly bound molecule's free gliding are left out, so the spread isn't the whole error. These are single steps on an ideal face, and not rates of growth.", "celsius": [150, 250, 350], "pressures_Pa": {"precursor": 10, "inhibitor": 100}}, "surfaces": {"Ru(0001)": {"is": "bare Ru(0001)", "work_function_eV": {"r²SCAN+rVV10": 5.15}}, "SiO₂": {"is": "amorphous SiO₂ with 4.1 OH per nm²", "note": "This is one patch of 1.5 nm² of one glass, whose sites differ from each other and from other patches'. It has strained small rings, and hollows about 5 Å deep.", "slab's_band_edges_from_the_vacuum_eV": {"r²SCAN+rVV10": {"highest_filled": -8.15, "lowest_empty": -1.93}, "HSE06-D3(BJ)": {"highest_filled": -9.09, "lowest_empty": -1.75}}}}, "precursor_on_the_clean_surfaces": {"Ru(0001)": {"cell": "1.01 nm², 64 atoms before the gas, 3×3 k-points and 510 eV", "doubts": ["Some of these results are doubtful; see the notes after them."], "whole_molecule": {"shortest_distances_Å": {"its Ru to the face's Ru": 2.56, "its C to the face's Ru": 2.14}, "its_most_stretched_bond": "Ru–C, by 114%", "bader_charge_of_the_bound_molecule_e": -0.38, "binding_energy_eV": {"r²SCAN+rVV10": -3.15, "rev-vdW-DF2": -2.7, "optB88-vdW": -2.62, "spread": "0.53 eV (17%)"}, "vibrations": "calculated", "desorption": {"log10_prefactor_per_second_at_250_C": 18.1, "log10_rate_constant_per_second": {"r²SCAN+rVV10": [-20.3, -13.0, -8.0], "rev-vdW-DF2": [-15.0, -8.6, -4.3], "optB88-vdW": [-14.0, -7.9, -3.7], "spread": [6.3, 5.1, 4.3]}}}, "fastest_reaction_by_r²SCAN+rVV10_at_250_C": {"equation": "Ru(EtCp)₂ → C₁₄H₁₇Ru* + H*, by C–H scission", "doubts": ["Its top is the highest structure on the lowest way through all that DFT's search calculated, and may be no true saddle.", "Some of these results are doubtful; see the notes after them."], "sort": "scission of one of its C–H bonds", "lengths_at_its_top_Å": {"C–H, parting": 1.44}, "bader_charge_of_the_gas's_atoms_at_its_end_e": -0.59, "vibrations": "calculated", "log10_prefactor_per_second_at_250_C": 13.0, "notes_on_the_results": {"doubts": ["An approximate top stands in for its transition state, so its rate is rough.", "On its path the molecule comes near its periodic image, so the values include that contact."]}}, "other_reactions": [{"equation": "Ru(EtCp)₂ → Ru(EtCp)* + EtCp*", "no_result": "DFT followed it, but its top, its product or its rate was unsound, so its values are left out. As calculated it wasn't clearly faster than those that are given, though it might be."}], "notes_on_the_results": {"doubts": ["The bound molecule comes within 2.3 Å of its periodic image, so its energy includes that contact.", "The bound molecule has a bond far longer than in the gas (Ru–C, by 114%), so it's only loosely called whole. Its binding, and the barriers that count from it, are those of a molecule that has already opened or partly come apart."]}}, "SiO₂": "It isn't given here."}, "inhibitor_on_the_clean_surfaces": {"Ru(0001)": {"cell": "1.01 nm², 64 atoms before the gas, 3×3 k-points and 570 eV", "whole_molecule": {"shortest_distances_Å": {"its N to the face's Ru": 2.35}, "its_most_stretched_bond": "Si–N, by 5%", "bader_charge_of_the_bound_molecule_e": -0.02, "binding_energy_eV": {"r²SCAN+rVV10": -1.64, "rev-vdW-DF2": -1.23, "optB88-vdW": -1.36, "spread": "0.41 eV (25%)"}, "vibrations": "calculated", "desorption": {"log10_prefactor_per_second_at_250_C": 19.9, "log10_rate_constant_per_second": {"r²SCAN+rVV10": [0.7, 4.4, 6.8], "rev-vdW-DF2": [5.6, 8.4, 10.2], "optB88-vdW": [4.1, 7.1, 9.2], "spread": [4.9, 4.0, 3.4]}}}, "fastest_reaction_by_r²SCAN+rVV10_at_250_C": {"equation": "SiMe₂(C₂H₄CF₃)(NMe₂) → C₇H₁₅F₃NSi* + H*, by C–H scission", "doubts": ["Some of these results are doubtful; see the notes after them."], "sort": "scission of one of its C–H bonds", "lengths_at_its_top_Å": {"C–H, parting": 1.44}, "bader_charge_of_the_gas's_atoms_at_its_end_e": -0.66, "vibrations": "calculated", "log10_prefactor_per_second_at_250_C": 12.3, "notes_on_the_results": {"doubts": ["On its path the molecule comes near its periodic image, so the values include that contact.", "Its reaction energy is that of a lower form of the product, to which no way was calculated."]}}, "other_reactions": [{"equation": "SiMe₂(C₂H₄CF₃)(NMe₂) → SiMe₂(C₂H₄CF₃)* + NMe₂*", "doubts": ["Some of these results are doubtful; see the notes after them."], "notes_on_the_results": {"doubts": ["On its path the molecule comes near its periodic image, so the values include that contact.", "Its reaction energy is that of a lower form of the product, to which no way was calculated."]}}]}, "SiO₂": {"cell": "1.45 nm², 101 atoms before the gas, 1×1 k-points and 570 eV", "whole_molecule": {"shortest_distances_Å": {"its N to the face's H": 1.52}, "its_most_stretched_bond": "Si–N, by 3%", "bader_charge_of_the_bound_molecule_e": 0.12, "binding_energy_eV": {"r²SCAN+rVV10": -1.16, "rev-vdW-DF2": -1.11, "optB88-vdW": -1.39, "HSE06-D3(BJ)": -1.23, "ωB97M-V": -1.12, "spread": "0.28 eV (24%)"}, "vibrations": "calculated", "desorption": {"log10_prefactor_per_second_at_250_C": 19.5, "log10_rate_constant_per_second": {"r²SCAN+rVV10": [6.6, 9.1, 10.8], "rev-vdW-DF2": [7.2, 9.6, 11.1], "optB88-vdW": [3.8, 6.9, 8.9], "HSE06-D3(BJ)": [5.8, 8.4, 10.2], "ωB97M-V": [7.1, 9.5, 11.1], "spread": [3.4, 2.7, 2.2]}}}, "fastest_reaction_by_r²SCAN+rVV10_at_250_C": {"equation": "O–H* + SiMe₂(C₂H₄CF₃)(NMe₂) → O–SiMe₂(C₂H₄CF₃)* + HNMe₂", "doubts": ["Some of these results are doubtful; see the notes after them."], "sort": "exchange of its NMe₂ with the face's O–H", "lengths_at_its_top_Å": {"O–H, parting": 2.17, "H–N, forming": 1.02, "Si–O, forming": 1.88}, "reaction_energy_with_the_by_product_in_the_gas_eV": {"r²SCAN+rVV10": -1.16, "rev-vdW-DF2": -1.03, "optB88-vdW": -1.25, "HSE06-D3(BJ)": -1.15, "ωB97M-V": -1.16, "spread": "0.22 eV (19%)"}, "desorption_barrier_of_the_by_product_eV": {"r²SCAN+rVV10": 0.45, "rev-vdW-DF2": 0.43, "optB88-vdW": 0.58, "HSE06-D3(BJ)": 0.48, "ωB97M-V": 0.48, "spread": "0.15 eV (33%)"}, "vibrations": "calculated", "log10_prefactor_per_second_at_250_C": 11.7, "notes_on_the_results": {"doubts": ["Its saddle is very loose, or another motion's."]}}}}, "inhibitor_layers": {"Ru(0001)": {"form": "a layer of SiC₇H₁₅NF₃ from SiMe₂(C₂H₄CF₃)(NMe₂), held by C–Ru and N–Ru bonds (SiMe₂(C₂H₄CF₃)(NMe₂) → SiC₇H₁₅NF₃* + ½ H₂)", "molecules_in_the_cell": 3, "molecules_per_nm2": 1.9, "height_Å": 6.2, "bonds_to_the_face": {"C–Ru": {"for_each_molecule": 2.7, "mean_Å": 2.29}, "N–Ru": {"for_each_molecule": 1.0, "mean_Å": 2.36}}, "share_of_the_face_hidden_from_above": 0.92, "widest_opening_from_above_Å": 1.3, "widest_opening_with_one_missing_Å": 5.2, "energy_of_adding_the_first_eV": {"r²SCAN+rVV10": -1.74, "rev-vdW-DF2": -1.38, "optB88-vdW": -1.37, "spread": "0.37 eV (21%)"}, "loss_by_heat": {"equation": "C₇H₁₅F₃NSi* → CH₂* + C₆H₁₃F₃NSi*", "doubts": ["Only the scission of one of each molecule's Si–C bonds was searched. Its other bonds may part far sooner.", "Some of these results are doubtful; see the notes after them."], "vibrations": "calculated and estimated", "log10_rate_of_crossing_its_top_per_molecule_per_second": {"rev-vdW-DF2": [10.7, 11.3], "optB88-vdW": [10.1, 10.6, 10.9]}, "notes_on_the_results": {"doubts": ["By r²SCAN+rVV10 at 250 °C its product mostly falls back, so its rate of crossing is an upper limit on its decomposing by this path.", "In C₇H₁₅F₃NSi* → CH₂* + C₆H₁₃F₃NSi* nothing was followed to the gas. Its products lie where the path ended, which may be far above their lowest places. So the molecule may decompose nearly as fast as it crosses that top."]}}}, "SiO₂": {"form": "a layer of SiC₅H₁₀F₃ from SiMe₂(C₂H₄CF₃)(NMe₂), held by Si–O bonds, in place of some of the face's H (SiMe₂(C₂H₄CF₃)(NMe₂) + H* → SiC₅H₁₀F₃* + C₂H₇N)", "molecules_in_the_cell": 3, "molecules_per_nm2": 2.1, "height_Å": 4.1, "bonds_to_the_face": {"Si–O": {"for_each_molecule": 1.0, "mean_Å": 1.67}}, "share_of_the_face_hidden_from_above": 0.83, "widest_opening_from_above_Å": 3.3, "widest_opening_with_one_missing_Å": 5.6, "face's_protons_left_in_the_cell": {"O–H": 3}, "energy_of_adding_the_first_eV": {"r²SCAN+rVV10": -1.22, "rev-vdW-DF2": -1.13, "optB88-vdW": -1.36, "HSE06-D3(BJ)": -1.28, "ωB97M-V": -1.24, "spread": "0.23 eV (19%)"}, "loss_by_heat": {"equation": "C₅H₁₀F₃OSi* + H* → C₅H₁₁F₃OSi", "reaction_energy_with_the_by_product_in_the_gas_eV": {"r²SCAN+rVV10": 2.99, "rev-vdW-DF2": 2.67, "optB88-vdW": 3.17, "HSE06-D3(BJ)": 2.9, "ωB97M-V": 3.04, "spread": "0.50 eV (17%)"}, "vibrations": "calculated", "log10_rate_per_molecule_per_second": {"r²SCAN+rVV10": [-14.8, -8.3, -3.9], "rev-vdW-DF2": [-11.1, -5.3, -1.4], "optB88-vdW": [-17.0, -10.0, -5.3], "HSE06-D3(BJ)": [-13.8, -7.5, -3.2], "ωB97M-V": [-15.5, -8.8, -4.3], "spread": [5.9, 4.7, 3.9]}, "notes_on_the_results": {"doubts": ["Its energy rises all the way to its products, with no transition state."]}}}}, "precursor_on_a_full_layer": {"SiO₂": {"cell": "1.45 nm², with 155 atoms in the slab and its layer, 1×1 k-points and a cutoff of 570 eV", "whole_molecule": {"shortest_distances_Å": {"its H to an inhibitor's F": 2.42}, "height_of_its_Ru_above_the_undisturbed_layer's_highest_heavy_atom_Å": -0.6, "bader_charge_of_the_bound_molecule_e": 0.04, "binding_energy_eV": {"r²SCAN+rVV10": -0.81, "rev-vdW-DF2": -0.68, "optB88-vdW": -1.09, "HSE06-D3(BJ)": -0.73, "ωB97M-V": -0.94, "spread": "0.41 eV (51%)"}, "vibrations": "estimated", "desorption": {"log10_prefactor_per_second_at_250_C": 18.2, "log10_rate_constant_per_second": {"r²SCAN+rVV10": [9.9, 11.5, 12.6], "rev-vdW-DF2": [11.5, 12.8, "at once"], "optB88-vdW": [6.5, 8.8, 10.3], "HSE06-D3(BJ)": [10.9, 12.3, "at once"], "ωB97M-V": [8.4, 10.3, 11.6], "spread": [5.0, 4.0, null]}}}, "other_reactions": [{"equation": "O–[C₅H₁₀F₃Si]* + Ru(EtCp)₂ → O–Ru(EtCp)* + [C₅H₁₀F₃Si]EtCp, where the inhibitor's group is in square brackets", "doubts": ["Its way in between the inhibitors wasn't followed all the way from the gas, and may have a higher point."], "r²SCAN+rVV10": {"reaction_energy_with_the_by_product_in_the_gas_eV": 3.79}}]}}, "precursor_on_a_layer_with_one_molecule_missing": {"Ru(0001)": {"note": "These take the layer as given, though r²SCAN+rVV10 doesn't show it to stay at 150 or 250 or 350 °C.", "cell": "1.57 nm², with 154 atoms in the slab and its layer, 2×2 k-points and a cutoff of 570 eV", "not_searched": ["No further reaction was searched, since in the learned potential the precursor reacts freely with the face itself."], "whole_molecule": {"shortest_distances_Å": {"its C to the face's Ru": 2.17, "its Ru to the face's Ru": 2.44}, "height_of_its_Ru_above_the_undisturbed_layer's_highest_heavy_atom_Å": -3.4, "bader_charge_of_the_bound_molecule_e": -0.55, "binding_energy_eV": {"r²SCAN+rVV10": -1.74, "rev-vdW-DF2": -1.37, "optB88-vdW": -1.58, "spread": "0.37 eV (21%)"}, "vibrations": "estimated", "desorption": {"log10_prefactor_per_second_at_250_C": 19.7, "log10_rate_constant_per_second": {"r²SCAN+rVV10": [-0.5, 3.4, 6.0], "rev-vdW-DF2": [3.9, 7.0, 9.0], "optB88-vdW": [1.4, 5.0, 7.3], "spread": [4.4, 3.6, 3.0]}}}, "fastest_reaction_by_r²SCAN+rVV10_at_250_C": {"equation": "Ru(EtCp)₂ → C₁₄H₁₇Ru* + H*, by C–H scission", "doubts": ["Some of these results are doubtful; see the notes after them."], "sort": "scission of one of its C–H bonds", "lengths_at_its_top_Å": {"C–H, parting": 1.53}, "vibrations": "estimated", "log10_prefactor_per_second_at_250_C": 12.7, "notes_on_the_results": {"doubts": ["By r²SCAN+rVV10 at 250 °C its H could return within a second, so its rate holds only if that H is carried off.", "Its saddle wasn't followed down to the reactants and the products."]}}}}, "comparison": {"about": "These are calculated steps on ideal slabs, and no forecast of whether or where a film grows, even where the methods agree. A rule that we built on such steps called 22 of 50 published cases of selective deposition rightly (44%), where always saying “no selectivity” gets 25. What follows comes from the same states as the rates above. The precursor's uptake is how often an empty site gains it for at least a second. Where the bound molecule stays that long, every collision is assumed to count, less any that a calculated saddle before that state turns back. Otherwise it's the collisions times the chance of its likeliest reaction that leaves its central atom there. It has a range where a product can fall back or carry that atom off, or where the whole molecule, if it ignored its neighbours, would fill most sites but leaves within a second, as the further step that uses that state up takes a second or no time. Where r²SCAN+rVV10 has a by-product leave within that second, its calculated exit is the further step, and gives no range. By our own criterion the inhibitor stays where a lone molecule takes the layer's form within 100 s at 100 Pa, and then can't return to the gas within a second. A form that loses an H to a metal, or an acidic one to a bare metallic nitride's N or a metal's adsorbed O (whose hop to the metal is assumed), stays instead unless it's over 0.2 eV uphill in free energy, with that H adsorbed or gone as H₂ at 0.1 Pa, and always where we lack the H's energy. The layer is then taken to be complete, unless heat removes one of its molecules, or takes one over the top of a scission on a metal (other than a β hydrogen's), within a second, which may only thin it, and the precursor then has no rate. Nor has it where a form that wouldn't last crosses such a top, or loses one of two fragments other than H, sooner than it returns to the gas. Otherwise, where no form stays the surface is taken to be clean, though a few molecules may still break there, and where only another form does, whose layer wasn't calculated, the precursor has no rate. A layer is full by our own cut-off on what a further molecule gains, and a missing molecule's site is as it was before the inhibitor came. Further bonds, cross-links and reactions of a molecule's leftover ligands are left out, and only a few sorts of loss were searched. A form that has given off a by-product is assumed not to return, though on a hydroxylated oxide it might, by taking a neighbouring OH's proton.", "the_inhibitor's_fate": {"Ru(0001)": {"note": "These leave out a possible way of decomposing, which wasn't searched.", "r²SCAN+rVV10": ["thins or decomposes", "thins or decomposes", "thins or decomposes"], "rev-vdW-DF2": ["thins or decomposes", "thins or decomposes", "thins or decomposes"], "optB88-vdW": ["thins or decomposes", "thins or decomposes", "thins or decomposes"]}, "SiO₂": {"r²SCAN+rVV10": ["stays", "stays", "stays"], "rev-vdW-DF2": ["stays", "stays", "stays"], "optB88-vdW": ["stays", "stays", "stays"], "HSE06-D3(BJ)": ["stays", "stays", "stays"], "ωB97M-V": ["stays", "stays", "stays"]}}, "at_250_C": {}}}